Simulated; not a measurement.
{"formula": "HfPd14In", "space_group": "P4/mmm", "property": "plasma frequency and Fermi velocity", "method": {"name": "r²SCAN", "program": "The DFT code and BoltzTraP2 26.3.1", "known_error": "In our tests on 28 metals, its plasma frequencies missed the measured ones by 13% in the median and were mostly too high, most of all in the magnets Fe and FeSn, at 1.7 and 2.6 times the measured."}, "notes": ["BoltzTraP2 interpolated the bands from 3672 irreducible k-points. The sums over the Fermi surface are at 300 K, without spin–orbit coupling. The plasma frequency is Drude's, unscreened. All electrons are taken to have one mean free path λ, which isn't calculated. Correlations that make electrons heavier are left out."], "structure": {"cell": {"a": 5.619, "c": 7.818}, "sites": [["Hf", "1a", 0, 0, 0], ["Pd", "1b", 0, 0, 0.5], ["Pd", "1d", 0.5, 0.5, 0.5], ["Pd", "2e", 0, 0.5, 0.5], ["Pd", "2f", 0, 0.5, 0], ["Pd", "8r", 0.2478, 0.2478, 0.2499], ["In", "1c", 0.5, 0.5, 0]], "relaxed_in": "r²SCAN", "starting_structure": "a calculated one from the Alexandria database"}, "values": {"plasma_frequency_eV": 4.05, "rms_fermi_velocity_1e5_m_per_s": 3.32, "resistivity_times_mean_free_path_1e-16_ohm_m2": 11.9, "lowest_plasma_frequency_eV": 3.62, "highest_plasma_frequency_eV": 4.25, "resistivity_times_mean_free_path_along_best_axis_1e-16_ohm_m2": 11.2, "resistivity_times_mean_free_path_along_worst_axis_1e-16_ohm_m2": 13.5}, "ground_state": {"method": "r²SCAN", "program": "dft", "energy_above_hull_meV_per_atom": 28, "magnetic_order": "none"}, "notes_on_the_results": {"notes": ["The plasma frequency is 4.25 eV in the ab plane and 3.62 along c, with a root mean square of 4.05. On their own k-mesh, these sums have 0.88 states per eV and atom at the Fermi level.", "The resistivity times λ is 11.2 × 10⁻¹⁶ Ω m² in the ab plane and 13.5 along c, with a harmonic mean of 11.9."]}, "run_times": {"this_property": ["r²SCAN single point with band energies, 19 runs (16 atoms, 245 k-points): from 12 s (bands at 40 k-points) to 68 s (bands at 320 k-points) on 16 vCPUs (Intel Xeon), summing to 12 min.", "BoltzTraP2, band interpolation and Boltzmann transport, 5 runs (16 atoms, 15 bands): from 7 s (40 irreducible k-points) to 20 s (1,404 irreducible k-points) on 4 vCPUs (Intel Xeon), summing to 60 s.", "BoltzTraP2, band interpolation and Boltzmann transport (16 atoms, 15 bands, 3,672 irreducible k-points): 67 s on 32 vCPUs (AMD EPYC).", "Together these used 3.9 vCPU-hours."]}}